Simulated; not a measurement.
{"reaction": "Pt(acac)2 + HF → PtF(acac) + Hacac", "what": "Exchange of acac in bis(acetylacetonato)platinum with HF, in the gas", "ligands": {"acac": "acetylacetonato"}, "about": "Each species is calculated as one uncharged molecule in vacuum, in its lowest form found, whatever its form in a real solid, liquid or vapour. Molecules are chosen to fill series, and some have never been made.", "series": ["Exchange of acac in M(acac)2 with HF, in the gas", "Exchange of acac in Pt(acac)2 with a co-reactant, in the gas"], "method": {"program": "The DFT code, in Gaussian basis sets, with all electrons and scalar relativity (X2C).", "structures": "Shapes, conformers and spins were searched with the learned potential OrbMol-v2. The lowest few of each spin were then relaxed in PBE0-D3(BJ), which also gave the harmonic vibrations. That used x2c-TZVPPall on C and H, and the energies' basis on other atoms.", "energies": "Single points on those structures, each with a search for lower electronic states, in x2c-TZVPPall (quadruple zeta from K on) with added diffuse functions, and with no counterpoise correction. Open shells are unrestricted, and so is a singlet where that lowers it. Each species has the spin that is lowest in ωB97M-V, which is the main method. ωB97M(2) is a double hybrid. Its second-order term can fail badly for a partly filled d shell, above all in the first row.", "CCSD(T)": "On restricted Hartree–Fock orbitals, in x2c-TZVPPall, plus MP2's change on going to x2c-QZVPPall with added diffuse functions. Hf to Hg instead have cc-pwCVTZ-PP and cc-pwCVQZ-PP, with core potentials. The valence is correlated, with any shells just under it, and the rest is frozen. It isn't extrapolated to a complete basis.", "thermal_terms": "An ideal gas at 1 bar, of rigid rotors with PBE0-D3(BJ)'s unscaled harmonic vibrations. The entropy of modes under about 100 cm⁻¹ is damped by Grimme's formula. Only one conformer counts, so entropies and free energies of floppy molecules are rough. All the methods share these terms, and the spin–orbit shift.", "charges_and_bond_orders": "Intrinsic charges and spin populations come from the DFT code's own form of intrinsic atomic orbitals, and bond orders are Wiberg–Mayer indices in similar orbitals.", "spin_orbit_coupling": "Its shift is that of self-consistent two-component PBE0, in a triple-zeta basis with spin–orbit core potentials on heavy atoms. A light degenerate radical has its first-order lowering instead, and a free F, Cl or Br atom has its hydride's shift plus that lowering (an atom's from the DFT code's built-in PBE atom)."}, "check_against_measurements": "This reaction counts as unchecked, as the check had too few cases like it. On 30 measured exchange enthalpies (nearly all the mean, per ligand, of replacing all of a centre's halides, methyls or hydrides with HF or water), ωB97M-V is off by a mean of 5 kJ/mol (11%), and passes the marks that were set beforehand.", "check_of_the_search": "Of 139 random reactions that were searched again, with 2.5 times the effort and other random starts, 0 of 263 species and 2 of 32 saddles came out over 4 kJ/mol lower. The largest fall in a barrier was 41 kJ/mol (13%). The reaction enthalpies moved by a mean of 0.1 kJ/mol (0.04%). That leaves out 1 whose repeat hadn't ended.", "products_less_reactants": {"enthalpy_at_298_K_kJ_per_mol": {"ωB97M-V": 190.7, "PBE0-D3(BJ)": 191.9, "r²SCAN-D4": 192.8, "ωB97M(2)": 209.0, "CCSD(T)": 212.4}, "agreement": "The 5 values agree on its sign. They span 22 kJ/mol, or 11% of ωB97M-V's.", "its_parts_kJ_per_mol": {"ωB97M-V electronic energy": 197.0, "spin–orbit shift": -6.0, "PBE0-D3(BJ) zero-point energy": 3.2, "heating to 298 K": -3.5}, "PBE0-D3(BJ)_entropy_at_298_K_J_per_mol_K": 83, "ωB97M-V_Gibbs_energy_at_1_bar_kJ_per_mol": {"298 K": 166, "500 K": 148, "700 K": 130}, "D3(BJ)_dispersion's_part_of_PBE0's_value_kJ_per_mol": 10.9}, "barrier": {"path": "One step, in the reactant's spin, in which one molecule of the co-reactant binds to the centre, and passes a hydrogen to the leaving ligand's donor atom. No other mechanism was searched, and one may be faster. Any complex of the two reactants isn't calculated here. Where a Lewis acid meets a base such as NH3 or H2O, the barrier from their complex can be higher by 100 kJ/mol or more.", "search": "It's the lowest found in 80 tries with the learned potential OrbMol-v2, refined in PBE0-D3(BJ). Only the potential's own saddle, which lies close by, was followed downhill to both sides.", "check_against_measurements": "This kind of step is unchecked, as the check had no such case. A check on 9 measured activation energies (of β-hydride elimination from alkyls of B, Al and Ga, and of the decay of SiH4, Si2H6 and GeH4) missed its marks, as only 5 gave a saddle in PBE0. With ωB97M-V added for such saddles, 9 of the same cases give one, and ωB97M-V is off by a mean of 10 kJ/mol (6.3%), and most on Si2H6, whose saddle lies under its products. Its changes between like molecules are 83% off, and too few are clear for a verdict.", "notes": ["In enthalpy the saddle lies below the separate products, so parting those takes more than this barrier."], "from_the_separate_reactants_to_the_saddle_without_tunnelling": {"enthalpy_at_298_K_kJ_per_mol": {"ωB97M-V": 99.4, "PBE0-D3(BJ)": 102.9, "r²SCAN-D4": 95.8, "ωB97M(2)": 109.0, "CCSD(T)": 115.9}, "agreement": "The 5 values agree on its sign. They span 20 kJ/mol, or 20% of ωB97M-V's.", "its_parts_kJ_per_mol": {"ωB97M-V electronic energy": 103.2, "spin–orbit shift": -2.6, "PBE0-D3(BJ) zero-point energy": 2.9, "heating to 298 K": -4.0}, "PBE0-D3(BJ)_entropy_at_298_K_J_per_mol_K": -123, "ωB97M-V_Gibbs_energy_at_1_bar_kJ_per_mol": {"298 K": 136, "500 K": 163, "700 K": 189}, "D3(BJ)_dispersion's_part_of_PBE0's_value_kJ_per_mol": -6.0}, "saddle_in_PBE0-D3(BJ)": {"imaginary_wavenumber_cm⁻¹": 228, "breaking": [{"bond": "F–H", "length_Å": 0.985, "order": 0.54}, {"bond": "Pt–O", "length_Å": 2.537, "order": 0.1}], "forming": [{"bond": "O–H", "length_Å": 1.424, "order": 0.24}, {"bond": "Pt–F", "length_Å": 2.379, "order": 0.13}], "moving_hydrogen's_intrinsic_charge_e": 0.44, "centre's_intrinsic_charge_e": 0.9, "atoms_Å": "Pt 0.000 0.000 0.000; C 0.811 -1.372 4.375; C 0.119 -1.124 3.067; O 0.404 -0.025 2.505; C -0.767 -2.098 2.593; C -1.421 -2.192 1.358; C -2.430 -3.288 1.176; O -1.272 -1.486 0.315; H 0.531 -2.319 4.832; H 0.589 -0.552 5.061; H 1.889 -1.358 4.202; H -0.972 -2.911 3.275; H -2.161 -3.885 0.303; H -2.510 -3.929 2.051; H -3.403 -2.837 0.972; C 2.773 2.862 -1.362; C 1.930 1.627 -1.333; O 1.201 1.517 -0.301; C 1.993 0.715 -2.390; C 1.268 -0.468 -2.502; C 1.443 -1.341 -3.705; O 0.427 -0.928 -1.663; H 3.391 2.915 -2.255; H 3.410 2.884 -0.476; H 2.126 3.740 -1.315; H 2.666 0.953 -3.201; H 0.481 -1.460 -4.206; H 1.769 -2.333 -3.388; H 2.166 -0.928 -4.404; F -1.151 1.442 1.501; H -0.585 0.922 2.117"}}, "rates": {"method": "Transition-state theory for this one path, with no tunnelling or recrossing, for a free precursor molecule in 100 Pa of the co-reactant. It's capped where the step or its reverse would outrun the collisions of hard spheres 5 Å across. Where the two bind by over about 90 kJ/mol, most of the precursor can be held as their complex, and reacts more slowly than this. It's the forward rate alone, in the high-pressure limit, so a small molecule at a reactor's pressure can be far slower, and a surface far faster. The rates aren't checked against measurements, and an error of 10 kJ/mol changes one 8-fold at 300 °C. The methods share their entropies, whose error can be tenfold too, and isn't in the spread.", "200 °C": {"log10_of_the_rate_per_s": {"ωB97M-V": -9.9, "PBE0-D3(BJ)": -10.1, "r²SCAN-D4": -10.2, "ωB97M(2)": -11.9, "CCSD(T)": -12.3}, "spread_across_methods_in_powers_of_ten": 2.4, "in_ωB97M-V": {"set_by": "the products' parting", "ΔH_kJ_per_mol": 188, "log10_of_the_prefactor_of_exp(−ΔH/RT)_per_s": 10.9}}, "300 °C": {"log10_of_the_rate_per_s": {"ωB97M-V": -6.3, "PBE0-D3(BJ)": -6.4, "r²SCAN-D4": -6.5, "ωB97M(2)": -7.9, "CCSD(T)": -8.2}, "spread_across_methods_in_powers_of_ten": 2.0, "in_ωB97M-V": {"set_by": "the products' parting", "ΔH_kJ_per_mol": 187, "log10_of_the_prefactor_of_exp(−ΔH/RT)_per_s": 10.8}}, "400 °C": {"log10_of_the_rate_per_s": {"ωB97M-V": -4.3, "PBE0-D3(BJ)": -4.5, "r²SCAN-D4": -4.0, "ωB97M(2)": -5.1, "CCSD(T)": -5.6}, "spread_across_methods_in_powers_of_ten": 1.6, "in_ωB97M-V": {"set_by": "the saddle", "ΔH_kJ_per_mol": 98, "log10_of_the_prefactor_of_exp(−ΔH/RT)_per_s": 3.4}}}, "species": [{"species": "Pt(acac)2", "name": "bis(acetylacetonato)platinum", "formula": "C10H14O4Pt", "spin": "singlet", "spins_tried": ["singlet", "triplet"], "starts_relaxed": {"by the learned potential": 38, "by DFT, until clearly higher": 2}, "in_PBE0-D3(BJ)": {"bonds_to_the_centre": [{"ligand": "acac", "count": 2, "binds": "by 2 of its 2 possible donor atoms", "distances_Å": {"Pt–O": [1.976, 1.976]}, "sum_of_those_bonds'_orders": 0.88, "ligand's_intrinsic_charge_e": -0.42}], "angles_degrees": {"O–Pt–O": [85, 95, 180]}, "centre's_charge_e": {"intrinsic": 0.84, "Bader": 1.01}, "dipole_moment_D": 0.0, "highest_filled_level_eV": -5.95, "orbital_gap_eV": 4.65, "zero_point_energy_kJ_per_mol": 598.5, "entropy_at_298_K_J_per_mol_K": 539, "strongest_harmonic_infrared_bands_[cm⁻¹,km/mol]": [[1452, 274], [1473, 132], [1506, 170], [1577, 705], [1628, 878]], "atoms_Å": "Pt 0.000 0.000 0.000; C -0.214 0.024 4.223; C -0.473 -0.385 2.806; O 0.149 0.310 1.945; C -1.340 -1.446 2.542; C -1.684 -1.940 1.283; C -2.637 -3.090 1.175; O -1.265 -1.509 0.165; H -0.735 -0.611 4.935; H -0.530 1.060 4.361; H 0.859 -0.014 4.418; H -1.788 -1.933 3.396; H -2.153 -3.910 0.641; H -2.971 -3.440 2.149; H -3.502 -2.786 0.583; C 2.635 3.092 -1.175; C 1.687 1.937 -1.282; O 1.265 1.509 -0.165; C 1.348 1.439 -2.541; C 0.480 0.378 -2.805; C 0.225 -0.034 -4.221; O -0.148 -0.313 -1.945; H 3.001 3.415 -2.147; H 3.478 2.808 -0.544; H 2.130 3.926 -0.683; H 1.802 1.921 -3.394; H -0.844 0.039 -4.430; H 0.508 -1.080 -4.348; H 0.775 0.578 -4.932"}}, {"species": "HF", "name": "hydrogen fluoride", "formula": "HF", "smiles": "F", "spin": "singlet"}, {"species": "PtF(acac)", "name": "(acetylacetonato)fluoroplatinum", "formula": "C5H7FO2Pt", "spin": "singlet", "spins_tried": ["singlet", "triplet"], "starts_relaxed": {"by the learned potential": 50, "by DFT, until clearly higher": 2}, "in_PBE0-D3(BJ)": {"bonds_to_the_centre": [{"ligand": "F", "count": 1, "distances_Å": {"Pt–F": 1.914}, "bond_order": 0.51, "relaxed_force_constant_N_per_m": 374, "ligand's_intrinsic_charge_e": -0.64}, {"ligand": "acac", "count": 1, "binds": "by 2 of its 2 possible donor atoms", "distances_Å": {"Pt–O": [1.918, 1.969]}, "sum_of_those_bonds'_orders": 1.14, "ligand's_intrinsic_charge_e": -0.27}], "angles_degrees": {"F–Pt–O": [94, 171], "O–Pt–O": [95]}, "centre's_charge_e": {"intrinsic": 0.91, "Bader": 1.01}, "dipole_moment_D": 6.6, "highest_filled_level_eV": -6.69, "orbital_gap_eV": 3.8, "zero_point_energy_kJ_per_mol": 303.7, "entropy_at_298_K_J_per_mol_K": 429, "strongest_harmonic_infrared_bands_[cm⁻¹,km/mol]": [[606, 135], [1446, 128], [1470, 52], [1570, 371], [1627, 232]], "atoms_Å": "Pt 0.000 0.000 0.000; F -0.786 1.229 1.238; C -3.215 -1.722 -2.002; C -1.791 -1.456 -1.632; O -1.688 -0.578 -0.704; C -0.761 -2.128 -2.269; C 0.606 -1.962 -2.012; C 1.615 -2.754 -2.779; O 1.088 -1.167 -1.154; H -3.292 -2.477 -2.781; H -3.764 -2.049 -1.118; H -3.677 -0.795 -2.346; H -1.039 -2.840 -3.031; H 2.235 -3.321 -2.083; H 2.274 -2.070 -3.317; H 1.148 -3.435 -3.486"}}, {"species": "Hacac", "name": "acetylacetone (enol)", "formula": "C5H8O2", "smiles": "CC(=O)/C=C(/C)O", "spin": "singlet"}], "run_times": ["search over shapes, conformers and spins, with the learned potential OrbMol-v2, 4 runs (2 to 29 atoms): 10 to 203 s each on 4 vCPUs (AMD EPYC).", "PBE0-D3(BJ) relaxations and vibrations, in the DFT code (29 atoms): 356 s on 16 vCPUs (AMD EPYC).", "single points in four functionals, with PBE0's charges and bond orders, in the DFT code, 2 runs (29 to 31 atoms): 172 to 555 s each on 16 vCPUs (AMD EPYC, Intel Xeon).", "PBE0-D3(BJ) relaxations and vibrations, in the DFT code, 2 runs (2 to 15 atoms): 4 to 47 s each on 4 vCPUs (AMD EPYC).", "single points in four functionals, with PBE0's charges and bond orders, in the DFT code, 2 runs (2 to 15 atoms): 9 to 66 s each on 4 vCPUs (AMD EPYC).", "PBE0-D3(BJ) relaxations and vibrations, in the DFT code (16 atoms): 400 s on 8 vCPUs (AMD EPYC).", "single points in four functionals, with PBE0's charges and bond orders, in the DFT code (16 atoms): 610 s on 8 vCPUs (AMD EPYC).", "PBE0 single points without and with spin–orbit coupling, in the DFT code, 2 runs (29 to 31 atoms): 17 to 57 s each on 16 vCPUs (AMD EPYC, Intel Xeon).", "CCSD(T) in a triple-zeta basis, and MP2 in a quadruple-zeta one, in the DFT code (29 atoms): 78 s on one H200.", "PBE0 single points without and with spin–orbit coupling, in the DFT code, 2 runs (2 to 15 atoms): 3 to 7 s each on 4 vCPUs (AMD EPYC).", "CCSD(T) in a triple-zeta basis, and MP2 in a quadruple-zeta one, in the DFT code (2 atoms): 3 s on 4 vCPUs (AMD EPYC).", "PBE0 single points without and with spin–orbit coupling, in the DFT code (16 atoms): 28 s on 8 vCPUs (AMD EPYC).", "CCSD(T) in a triple-zeta basis, and MP2 in a quadruple-zeta one, in the DFT code (16 atoms): 393 s on 32 vCPUs (AMD EPYC).", "CCSD(T) in a triple-zeta basis, and MP2 in a quadruple-zeta one, in the DFT code (15 atoms): 54 s on 16 vCPUs (AMD EPYC).", "search for the saddle point, with the learned potential OrbMol-v2, 2 runs (31 atoms): 949 to 1,195 s each on 4 vCPUs (AMD EPYC).", "PBE0-D3(BJ) saddle search and vibrations, in the DFT code (31 atoms): 473 s on 16 vCPUs (AMD EPYC).", "CCSD(T) in a triple-zeta basis, and MP2 in a quadruple-zeta one, in the DFT code (31 atoms): 184 s on one H100."]}